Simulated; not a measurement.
{"formula": "Sr2CoTaO6", "space_group": "Fm-3m", "property": "refractive index and optical absorption", "method": {"name": "r²SCAN+U by independent particles, moved to HSE06's gap, without excitons, local fields, phonons or spin–orbit coupling", "program": "dft", "known_error": "In our test on pyrite, in which so large a shift was set by d levels, this method put the edge of absorption over 1 eV too high."}, "notes": ["The onsets share the error of HSE06's gap. In our tests on eight compounds of Cr, Fe, Co or Ni without moments, HSE06's gap was always wider than the measured one, by 0.5 to 2.3 eV, about as much as it lay above plain r²SCAN's.", "The remaining notes are on the crystal's structure and ground state.", "In a compound of low-spin Fe, Co or Ni without moments, the gap in r²SCAN+U can be too wide as well as too narrow."], "caution": "Some of these results are doubtful; see the notes after them.", "structure": {"cell": {"a": 7.773}, "sites": [["Sr", "8c", 0.25, 0.25, 0.25], ["Co", "4a", 0, 0, 0], ["Ta", "4b", 0.5, 0.5, 0.5], ["O", "24e", 0.2464, 0, 0]], "relaxed_in": "r²SCAN+U (U = 2.3 eV on Co)", "starting_structure": "a calculated one from the Open Quantum Materials Database"}, "values": {"refractive_index_at_long_wavelengths": 2.16, "electronic_permittivity": 4.66, "refractive_index_at_589_nm": 2.22, "abbe_number": 25, "onset_of_direct_absorption_at_1_per_μm_eV": 4.08, "onset_above_band_gap_eV": 0.11, "onset_of_direct_absorption_at_10_per_μm_eV": 4.45, "direct_absorption_at_589_nm_per_μm": 0, "efficiency_of_an_ideal_solar_cell_0.5_μm_thick_by_direct_absorption_percent": 0.0}, "ground_state": {"method": "r²SCAN+U", "program": "dft", "energy_above_hull_meV_per_atom": 0, "magnetic_order": "none"}, "notes_on_the_results": {"notes": ["The shift to HSE06's gap, of 1.37 eV, is probably set by d or f levels. It would then be false for the other transitions, and this spectrum far from the real one.", "Every transition is moved up by 1.37 eV, which makes the least direct gap 3.97 eV, as in HSE06. That is also its band gap.", "The transition across r²SCAN+U's least direct gap, at X, is forbidden or nearly so: its Kane energy 2|p|²/m is under 0.01 eV. The first transition at that point whose mean Kane energy is 1 eV or more lies 0.94 eV higher.", "Up to 11 eV, the mean ε₂, smoothed, has peaks of 4.5 at 4.9 eV, 9.2 at 6.9 eV, 10 at 7.4 eV and 3.9 at 10.4 eV.", "If this gap lies between the filled and the empty d levels of Co, HSE06 may overstate it, since in pyrite it sets such levels over 1 eV farther apart than GW does (Zhang and Jiang, 2021, Front. Chem. 9, 747972). The onsets would then be too high, and the index too low."]}, "run_times": {"this_property": ["HSE06 single point with band energies (10 atoms, 5×5×5 k-mesh, bands at 1 k-point): 11 s on 16 vCPUs (AMD EPYC).", "r²SCAN+U single point with independent-particle optics, 2 runs (10 atoms, 7×7×7 k-mesh): 8 s (1 k-point for the optics, 36 empty bands) and 51 s (48 empty bands) on 4 vCPUs (AMD EPYC).", "Together these used 6.9 vCPU-minutes."]}}